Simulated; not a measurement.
{"formula": "BaBi2O5", "space_group": "Cmcm", "property": "electric field gradients and quadrupole couplings", "method": {"name": "r²SCAN", "program": "dft", "known_error": "In our tests on 74 crystals, 83 quadrupole couplings of various elements lay typically 10% from the measured ones, and within 25% four times in five, though small ones can be far off."}, "notes": ["The gradients are for atoms at rest. Vzz is the tensor's principal value of largest size. A coupling is the size of eQVzz/h, for the isotope's tabulated quadrupole moment Q (Stone, IAEA, INDC(NDS)-0833, 2021, and for Bi arXiv:2503.19488). A site's number counts its element's sites in the structure's order. The gradients are calculated with harder PAW data than usual, which can change the gradients at elements other than Bi by about a tenth.", "Spin–orbit coupling is left out, which can move the gradients at and beside Bi. In our tests it moved some heavy elements' by next to nothing, and Bi's in Bi₂Se₃ by over half."], "caution": "Some of these results are doubtful; see the notes after them.", "values": {"sites": {"Ba": {"Vzz_1e21_V_per_m2": 16.6, "asymmetry": 0.6, "isotope": "137Ba", "quadrupole_coupling_size_MHz": 94.5, "highest_NQR_line_MHz": 50.0}, "Bi": {"Vzz_1e21_V_per_m2": -27.6, "asymmetry": 0.2, "Vzz_axis": "towards a neighbouring O", "isotope": "209Bi", "quadrupole_coupling_size_MHz": 282, "highest_NQR_line_MHz": 46.8}, "O1": {"Vzz_1e21_V_per_m2": 18.2, "asymmetry": 0.05, "isotope": "17O", "quadrupole_coupling_size_MHz": 11.3, "highest_NQR_line_MHz": 3.38}, "O2": {"Vzz_1e21_V_per_m2": -7.91, "asymmetry": 0.07, "isotope": "17O", "quadrupole_coupling_size_MHz": 4.9, "highest_NQR_line_MHz": 1.47}, "O3": {"Vzz_1e21_V_per_m2": 8.99, "asymmetry": 0.52, "isotope": "17O", "quadrupole_coupling_size_MHz": 5.56, "highest_NQR_line_MHz": 1.59}}}, "structure": {"cell": {"a": 4.299, "b": 11.765, "c": 11.184}, "sites": [["Ba", "4c", 0, 0.0956, 0.25], ["Bi", "8f", 0, 0.3629, 0.0569], ["O", "4c", 0, 0.3268, 0.25], ["O", "8f", 0, 0.1778, 0.5104], ["O", "8f", 0, 0.4522, 0.611]], "relaxed_in": "r²SCAN", "starting_structure": "a calculated one from the Alexandria database"}, "ground_state": {"method": "r²SCAN", "program": "dft", "energy_above_hull_meV_per_atom": 79, "magnetic_order": "none"}, "notes_on_the_results": {"notes": ["By Löwdin's projections, Bi's p orbital along the axis of Vzz holds 0.57 electrons, and the two across it 0.54 each on average. These counts move charge from anions to cations, so they compare only between sites with like neighbours, and to about 0.03 electron. In our tests an imbalance of under 0.2 electron followed the gradient poorly.", "At Ba, O1, O2 and O3, a coarser mesh of k-points may change the gradient by up to a quarter, or by 0.04 × 10²¹ V/m² where it is small.", "The remaining notes are on the crystal's structure and ground state.", "Learned potentials relaxed some other structures of this formula and put them higher, and DFT didn't calculate them, so one may still be lower.", "The ground state's bands, in r²SCAN, touch or overlap only slightly, and that functional can close a real gap."]}, "run_times": {"this_property": ["r²SCAN single point with electric field gradients, 2 runs (16 atoms, 800 eV cutoff): 20 s (324 k-points) and 40 s (640 k-points) on 16 vCPUs (AMD EPYC).", "r²SCAN single point (16 atoms, 324 k-points): 13 s on 16 vCPUs (AMD EPYC).", "Together these used 19 vCPU-minutes."]}}